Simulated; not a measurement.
{"formula": "Ca3P14", "space_group": "P2_1/c", "property": "electric field gradients and quadrupole couplings", "method": {"name": "r²SCAN", "program": "dft", "known_error": "In our tests on 74 crystals, 83 quadrupole couplings of various elements lay typically 10% from the measured ones, and within 25% four times in five, though small ones can be far off."}, "notes": ["The gradients are for atoms at rest. Vzz is the tensor's principal value of largest size. A coupling is the size of eQVzz/h, for the isotope's tabulated quadrupole moment Q (Stone, IAEA, INDC(NDS)-0833, 2021). A site's number counts its element's sites in the structure's order.", "The remaining notes are on the crystal's structure and ground state.", "The gap in r²SCAN is typically 20 to 30% too narrow, by our tests."], "caution": "Some of these results are doubtful; see the notes after them.", "structure": {"cell": {"a": 6.24, "b": 12.8, "c": 11.751, "beta": 124.45}, "sites": [["Ca", "2a", 0, 0, 0], ["Ca", "4e", 0.3238, 0.1477, 0.4305], ["P", "4e", 0.0352, 0.6388, 0.8701], ["P", "4e", 0.1758, 0.5138, 0.1778], ["P", "4e", 0.2052, 0.2437, 0.1216], ["P", "4e", 0.2089, 0.078, 0.8466], ["P", "4e", 0.415, 0.6867, 0.7318], ["P", "4e", 0.4223, 0.6565, 0.5506], ["P", "4e", 0.4706, 0.5246, 0.808]], "relaxed_in": "r²SCAN", "starting_structure": "a guess, made by putting other elements into another crystal's structure, and relaxing or resizing it with learned potentials"}, "values": {"sites": {"Ca1": {"Vzz_1e21_V_per_m2": 2.53, "asymmetry": 0.58, "Vzz_axis": "at 79° to its shortest bond (to P)", "isotope": "43Ca", "quadrupole_coupling_size_MHz": 2.5, "highest_NQR_line_MHz": 0.516}, "Ca2": {"Vzz_1e21_V_per_m2": 2.13, "asymmetry": 0.71, "Vzz_axis": "at 83° to its shortest bond (to P)", "isotope": "43Ca", "quadrupole_coupling_size_MHz": 2.1, "highest_NQR_line_MHz": 0.425}, "P1": {"Vzz_1e21_V_per_m2": -7.37, "asymmetry": 0.53}, "P2": {"Vzz_1e21_V_per_m2": -6.88, "asymmetry": 0.62}, "P3": {"Vzz_1e21_V_per_m2": 10.2, "asymmetry": 0.86}, "P4": {"Vzz_1e21_V_per_m2": -7.99, "asymmetry": 0.41}, "P5": {"Vzz_1e21_V_per_m2": -9.67, "asymmetry": 0.18}, "P6": {"Vzz_1e21_V_per_m2": -10.6, "asymmetry": 0.99}, "P7": {"Vzz_1e21_V_per_m2": 11.3, "asymmetry": 0.89}}}, "ground_state": {"method": "r²SCAN", "program": "dft", "energy_above_hull_meV_per_atom": 40, "magnetic_order": "none"}, "notes_on_the_results": {"notes": ["Where the asymmetry is near 1, Vzz's sign and axis say little.", "The remaining notes are on the crystal's structure and ground state.", "The crystal's relaxation moved far from the starting structure."]}, "run_times": {"this_property": ["r²SCAN single point with electric field gradients (34 atoms, 48 k-points): 15 s on 16 vCPUs (AMD EPYC)."]}}